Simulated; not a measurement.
{"formula": "Pd2AsTe", "space_group": "P-6m2", "property": "electric field gradients and quadrupole couplings", "method": {"name": "r²SCAN", "program": "dft", "known_error": "In our tests on 74 crystals, 83 quadrupole couplings of various elements lay typically 10% from the measured ones, and within 25% four times in five, though small ones can be far off."}, "notes": ["The gradients are for atoms at rest. Vzz is the tensor's principal value of largest size. A coupling is the size of eQVzz/h, for the isotope's tabulated quadrupole moment Q (Stone, IAEA, INDC(NDS)-0833, 2021).", "Spin–orbit coupling is left out, which can move the gradients at and beside Te. In our tests it moved some heavy elements' by next to nothing, and Bi's in Bi₂Se₃ by over half."], "caution": "Some of these results are doubtful; see the notes after them.", "values": {"sites": {"Pd": {"Vzz_1e21_V_per_m2": null}, "As": {"Vzz_1e21_V_per_m2": 6.62, "asymmetry": 0.0, "Vzz_axis": "along c", "isotope": "75As", "quadrupole_coupling_size_MHz": 49.8, "highest_NQR_line_MHz": 24.9}, "Te": {"Vzz_1e21_V_per_m2": 1.56, "asymmetry": 0.0}}}, "structure": {"cell": {"a": 3.98, "c": 5.732}, "sites": [["Pd", "2g", 0, 0, 0.2351], ["As", "1c", "1/3", "2/3", 0], ["Te", "1f", "2/3", "1/3", 0.5]], "relaxed_in": "r²SCAN", "starting_structure": "a guess, made by putting other elements into another crystal's structure, and relaxing or resizing it with learned potentials"}, "ground_state": {"method": "r²SCAN", "program": "dft", "energy_above_hull_meV_per_atom": 85, "magnetic_order": "none"}, "notes_on_the_results": {"notes": ["In 10²¹ V/m², Vzz comes out as −2.31 (asymmetry 0.00) at Pd. That isn't given as a value, since it's what is left of large parts that cancel, on which our codes have disagreed.", "By Löwdin's projections, As's p orbital along the axis of Vzz holds 1.09 electrons, and the two across it 1.16 each on average. These counts move charge from anions to cations, so they compare only between sites with like neighbours, and to about 0.03 electron. In our tests an imbalance of under 0.2 electron followed the gradient poorly.", "At Te, a coarser mesh of k-points may change the gradient by up to a quarter, or by 0.04 × 10²¹ V/m² where it is small.", "The remaining notes are on the crystal's structure and ground state.", "Another structure of this formula, one from Alexandria in space group P2_1/c, lies 38 meV per atom below the crystal."]}, "run_times": {"this_property": ["r²SCAN single point with electric field gradients (4 atoms, 15,680 k-points): 34 s on 16 vCPUs (Intel Xeon).", "r²SCAN single point with electric field gradients (4 atoms, 6,174 k-points): 66 s on 4 vCPUs (Intel Xeon).", "r²SCAN single point (4 atoms, 3,468 k-points): 61 s on 4 vCPUs (Intel Xeon).", "Together these used 18 vCPU-minutes."]}}